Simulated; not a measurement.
{"material": "amorphous SiO₂/largely crystalline HfO₂ with an oxide layer of 50% Sc and 50% Ta, at 10.9×10¹⁴ cations/cm²", "family": "thinner and thicker dipole layers between amorphous silica and largely crystalline hafnia", "design": {"dopant": "Ta", "codopant": "Sc", "share": 50, "cations": 12}, "added_cations_1e14_per_cm2": {"Sc": 5.44, "Ta": 5.44}, "method": "Learned potentials made this structure. NEP89 quenched the two films, and PET-MAD relaxed them, and then, with every mass set to 25 u, melted the middle of the stack at 5000 K, held it at 3200 K for 4.5 ps, cooled it to 1400 K in 9 ps and then to 100 K, and relaxed it. r²SCAN at 500 eV (PAW, Γ point, dipole correction) then relaxed it for up to 12 steps, towards 0.12 eV/Å. Atoms tagged 0 stayed where the potentials put them, and those tagged 2 moved as one body. The undoped stacks' and crystalline oxides' values were calculated beforehand in the DFT code, with the same PAW files. A threshold shift is the vacuum step of a blank, which is the same stack with a layer of HfO₂, less this stack's. The blank's layer has as many cations as this one. What HSE06 adds to the blank is taken from a blank with eight. No cell was tested for whether bonds still join the silica to the hafnia.", "check_against_measurements": "At this dose the method failed its check. With La, Al and Y, mean shifts from the blank were 0.37 V off, where predicting no shift gives 0.29, though the three came out in the measured order. From the stack with no layer, which wasn't the check's zero, they were 0.20 V off. The measured values were interpolated or scaled from other doses, and the other elements and quantities are unchecked at this one. Measured with Sc alone, in other stacks: −0.05 V for a whole film of its oxide, with fixed charge taken out (Adachi et al., ECS Transactions 11(4), 157, 2007). Measured with Ta alone, in other stacks: about +0.1 V from a cap of unknown dose (Sato et al., VLSI Symposium 2008).", "limits": "There is no silicon channel, gate metal or fixed charge, and the layer was put at the interface by hand. The potentials have no explicit long-range electrostatics. PET-MAD's energies favour large dipoles more than r²SCAN's do, so it probably exaggerates differences between layers. The slab's free faces can set its gap. The melt's height is fixed by an assumed volume for each oxide, which the added thickness mostly repeats.", "note": "This is one small glass. Its step scatters from glass to glass by 0.6 to 1.2 V, depending on the layer, so only the mean of many is a prediction. A state's shares are as the DFT code divides it among the atoms, and another division would give other shares.", "zero_of_the_shifts": "The blank only adds HfO₂ to HfO₂, which should shift nothing, yet its vacuum step lies 0.41 ± 0.05 V from that of the stack with no layer, for an unknown cause. So the zero of these shifts is unsure by about that much, and those from the blank were mostly more negative than the measured ones. This layer's mean shift is negative from the blank and positive from the stack with no layer, so the calculation doesn't show which way it moves a threshold.", "threshold_shift_of_all_cells_V": {"mean": -0.111, "standard_error": 0.075, "cells": 128, "mean_from_the_stack_with_no_layer": 0.299}, "r2SCAN": {"vacuum_step_hafnia_less_silica_eV": -1.405, "slab_gap_eV": 3.917, "highest_filled_state_shares": {"O": 0.93, "Si": 0.0, "Hf": 0.05, "Ta": 0.0, "Sc": 0.02}, "lowest_empty_state_shares": {"O": 0.37, "Si": 0.01, "Hf": 0.02, "Ta": 0.53, "Sc": 0.07}, "threshold_shift_V": -0.251, "largest_force_left_eV_per_angstrom": 0.226, "dopants": {"Sc": {"effective_coordination_number": 4.5, "oxygen_bond_angstrom": 2.054, "share_of_its_oxygens_on_Si": 0.5, "share_of_its_oxygens_on_Hf": 0.29}, "Ta": {"effective_coordination_number": 4.76, "oxygen_bond_angstrom": 1.921, "share_of_its_oxygens_on_Si": 0.3, "share_of_its_oxygens_on_Hf": 0.26}}, "Si_O_Si_bridges": 39, "oxygens_on_one_Si": 18, "O_O_bonds": 0}, "structure_from_the_learned_potentials": {"cell_angstrom": [10.5, 10.5, 31.0], "elements": "O Si O O Si O O O O O O O Si Si O O Si Si O O Si O O O O O O Si Si O Si Si O Si Si Si O Si O O O Si Si O O O O O Si Si O O Si Si O O O O O O Si O O O O Si O O O O Si O O O O Hf O O Hf O O O O O O O Hf O O O O O O Hf O O O O Hf O O O Hf Hf O O Hf Hf O O O O O O O O Hf O Hf O Hf Hf O Hf O Hf O Hf O Hf Hf O Hf O O Hf O Hf Hf O O Hf O Hf O Ta O O Ta O O O O O O O O Ta O Ta O O O O O O Sc Sc O O Ta O O Sc O Sc O Ta Sc Sc", "tags": "111010100010011100000100100111111011000101011111000100100001010010110010122222112211112221212122112212111122211111121222122221212111212122211211111111111111111111111111111111111111", "positions_angstrom": [[2.046, 5.117, 10.247], [2.69, 8.829, 15.539], [10.323, 1.33, 10.817], [10.174, 3.996, 5.499], [8.275, 2.335, 13.675], [6.128, 1.006, 5.977], [5.542, 1.526, 10.352], [4.032, 7.667, 8.6], [0.287, 7.834, 7.815], [8.171, 8.088, 8.165], [9.213, 1.09, 14.206], [9.475, 1.37, 5.89], [5.433, 10.312, 6.871], [3.125, 3.984, 9.751], [9.672, 9.145, 10.13], [8.588, 10.27, 12.126], [9.619, 8.668, 8.565], [2.504, 10.096, 7.133], [2.319, 4.42, 5.878], [2.261, 8.677, 6.331], [0.765, 8.012, 6.271], [7.079, 6.954, 10.319], [1.303, 0.606, 6.76], [10.314, 9.224, 5.66], [1.308, 6.454, 12.391], [5.412, 8.695, 6.554], [7.575, 3.194, 5.801], [2.192, 6.506, 11.042], [9.534, 10.142, 13.467], [1.897, 7.812, 10.162], [6.922, 6.9, 11.975], [9.172, 0.149, 10.66], [10.056, 3.951, 10.096], [4.936, 7.294, 7.296], [7.036, 4.013, 15.872], [10.106, 2.878, 11.311], [6.409, 2.52, 8.103], [6.594, 1.3, 9.165], [6.242, 6.45, 7.743], [2.634, 2.491, 10.013], [8.523, 5.543, 8.723], [4.488, 5.302, 11.902], [10.264, 0.127, 6.544], [8.033, 0.913, 9.78], [0.754, 3.42, 12.363], [2.924, 8.669, 13.92], [8.21, 6.692, 12.901], [0.567, 9.862, 13.019], [9.132, 2.937, 6.208], [0.816, 5.0, 6.131], [6.099, 10.469, 8.354], [3.863, 9.49, 10.841], [6.217, 2.586, 6.478], [9.75, 4.507, 8.597], [3.779, 6.72, 11.433], [9.269, 3.171, 7.812], [0.504, 5.069, 7.729], [4.152, 6.164, 6.42], [0.719, 6.55, 5.567], [6.068, 8.189, 12.485], [3.755, 4.588, 6.65], [5.986, 5.575, 12.335], [2.544, 9.824, 8.725], [3.454, 4.271, 8.214], [2.123, 10.292, 16.014], [7.463, 6.754, 8.736], [8.14, 3.576, 14.706], [8.758, 2.884, 12.224], [3.888, 0.28, 6.73], [4.923, 3.544, 6.152], [3.187, 8.639, 9.617], [9.679, 10.195, 8.007], [8.533, 8.267, 19.459], [2.717, 2.381, 23.481], [10.492, 2.373, 23.676], [4.121, 7.622, 23.971], [2.75, 0.624, 25.432], [8.001, 0.625, 25.432], [10.318, 4.202, 19.484], [3.938, 0.663, 21.798], [10.485, 5.869, 23.68], [7.995, 4.124, 25.446], [0.963, 5.489, 20.486], [6.504, 4.089, 21.263], [6.727, 0.343, 17.001], [9.391, 6.791, 16.651], [9.368, 4.12, 23.971], [2.745, 4.121, 25.441], [0.311, 0.618, 25.49], [9.004, 5.794, 19.586], [2.709, 5.867, 23.484], [5.334, 10.171, 14.745], [7.959, 5.867, 23.486], [7.756, 5.808, 21.26], [7.968, 2.383, 23.485], [10.492, 9.368, 23.672], [8.869, 0.61, 21.597], [3.908, 6.053, 19.876], [1.459, 2.372, 25.063], [7.998, 7.62, 25.436], [1.398, 7.634, 21.584], [5.557, 7.627, 25.501], [5.206, 7.76, 20.217], [10.491, 0.864, 19.935], [6.429, 5.986, 19.547], [9.068, 4.153, 21.812], [4.121, 4.124, 23.97], [6.71, 2.375, 25.068], [5.238, 9.372, 23.679], [4.018, 8.505, 16.36], [1.385, 0.721, 21.688], [1.053, 2.769, 20.237], [9.191, 7.456, 21.837], [3.613, 4.179, 21.756], [3.928, 7.623, 21.905], [0.307, 7.621, 25.496], [4.995, 4.35, 19.83], [5.561, 0.624, 25.493], [9.373, 7.618, 23.968], [5.554, 4.124, 25.5], [8.034, 9.123, 21.228], [4.127, 0.626, 23.967], [2.746, 7.62, 25.438], [6.705, 5.873, 25.071], [5.242, 2.376, 23.678], [7.854, 2.513, 21.337], [5.235, 5.875, 23.685], [2.272, 9.433, 21.4], [2.716, 9.371, 23.483], [2.628, 6.039, 21.433], [10.444, 7.434, 20.059], [6.23, 9.682, 20.612], [1.458, 9.368, 25.063], [4.386, 0.302, 17.986], [7.968, 9.371, 23.484], [2.63, 2.31, 21.379], [0.304, 4.119, 25.497], [9.378, 0.62, 23.966], [6.708, 9.372, 25.065], [6.613, 1.703, 19.9], [1.733, 0.574, 18.855], [1.454, 5.868, 25.067], [6.672, 7.5, 21.614], [4.908, 0.545, 19.97], [2.44, 2.831, 17.526], [1.577, 4.598, 13.578], [4.094, 1.022, 12.852], [1.404, 7.853, 15.679], [3.609, 3.85, 16.431], [4.79, 4.162, 17.864], [7.116, 5.617, 16.081], [2.656, 5.458, 16.51], [4.026, 2.449, 19.903], [5.496, 3.519, 15.297], [6.745, 1.793, 13.546], [2.212, 3.512, 14.873], [4.458, 4.27, 10.658], [5.793, 9.287, 16.707], [3.705, 9.258, 19.98], [5.087, 1.482, 14.369], [9.331, 8.748, 14.325], [9.398, 0.468, 18.406], [0.972, 7.194, 18.338], [7.471, 3.247, 17.209], [9.03, 2.629, 19.702], [5.938, 8.262, 18.325], [0.772, 8.027, 13.68], [4.527, 9.227, 12.834], [0.457, 5.687, 14.677], [7.102, 8.18, 16.048], [0.727, 6.208, 16.769], [0.257, 4.567, 17.62], [3.445, 4.795, 13.04], [7.655, 6.935, 17.959], [0.333, 9.395, 20.36], [8.276, 7.01, 14.881], [3.875, 1.805, 15.811], [2.745, 0.946, 17.369], [7.814, 1.569, 18.139], [3.764, 1.112, 10.805]]}, "structure_after_r2SCAN": {"cell_angstrom": [10.5, 10.5, 31.0], "elements": "O Si O O Si O O O O O O O Si Si O O Si Si O O Si O O O O O O Si Si O Si Si O Si Si Si O Si O O O Si Si O O O O O Si Si O O Si Si O O O O O O Si O O O O Si O O O O Si O O O O Hf O O Hf O O O O O O O Hf O O O O O O Hf O O O O Hf O O O Hf Hf O O Hf Hf O O O O O O O O Hf O Hf O Hf Hf O Hf O Hf O Hf O Hf Hf O Hf O O Hf O Hf Hf O O Hf O Hf O Ta O O Ta O O O O O O O O Ta O Ta O O O O O O Sc Sc O O Ta O O Sc O Sc O Ta Sc Sc", "tags": "111010100010011100000100100111111011000101011111000100100001010010110010122222112211112221212122112212111122211111121222122221212111212122211211111111111111111111111111111111111111", "positions_angstrom": [[2.127, 5.098, 10.264], [2.781, 8.486, 15.492], [10.378, 1.27, 10.678], [10.174, 3.996, 5.499], [8.358, 2.175, 13.596], [6.128, 1.006, 5.977], [5.541, 1.533, 10.346], [4.032, 7.667, 8.6], [0.287, 7.834, 7.815], [8.171, 8.088, 8.165], [9.302, 0.976, 14.212], [9.475, 1.37, 5.89], [5.433, 10.312, 6.871], [3.205, 3.973, 9.756], [9.686, 9.109, 10.128], [8.654, 10.255, 12.107], [9.619, 8.668, 8.565], [2.504, 10.096, 7.133], [2.319, 4.42, 5.878], [2.261, 8.677, 6.331], [0.765, 8.012, 6.271], [7.055, 6.943, 10.289], [1.303, 0.606, 6.76], [10.314, 9.224, 5.66], [1.395, 6.337, 12.432], [5.412, 8.695, 6.554], [7.575, 3.194, 5.801], [2.273, 6.464, 11.085], [9.627, 10.06, 13.416], [1.934, 7.787, 10.231], [7.021, 6.849, 11.931], [9.194, 0.123, 10.621], [10.086, 3.938, 10.08], [4.936, 7.294, 7.296], [7.098, 3.689, 15.808], [10.181, 2.798, 11.225], [6.409, 2.52, 8.103], [6.594, 1.3, 9.165], [6.242, 6.45, 7.743], [2.711, 2.485, 10.028], [8.523, 5.543, 8.723], [4.59, 5.28, 11.894], [10.264, 0.127, 6.544], [8.023, 0.881, 9.783], [0.883, 3.264, 12.234], [2.971, 8.632, 13.867], [8.382, 6.572, 12.722], [0.656, 9.885, 12.914], [9.132, 2.937, 6.208], [0.816, 5.0, 6.131], [6.099, 10.469, 8.354], [3.931, 9.441, 10.8], [6.217, 2.586, 6.478], [9.75, 4.507, 8.597], [3.859, 6.711, 11.479], [9.269, 3.171, 7.812], [0.504, 5.069, 7.729], [4.152, 6.164, 6.42], [0.719, 6.55, 5.567], [6.216, 8.152, 12.456], [3.755, 4.588, 6.65], [6.086, 5.544, 12.341], [2.544, 9.824, 8.725], [3.454, 4.271, 8.214], [2.18, 9.875, 16.152], [7.463, 6.754, 8.736], [8.183, 3.44, 14.585], [8.858, 2.753, 12.17], [3.888, 0.28, 6.73], [4.923, 3.544, 6.152], [3.184, 8.624, 9.607], [9.679, 10.195, 8.007], [8.783, 7.933, 19.253], [2.928, 1.886, 23.21], [10.702, 1.878, 23.405], [4.332, 7.128, 23.7], [2.96, 0.129, 25.161], [8.212, 0.13, 25.162], [10.455, 3.779, 19.34], [4.162, 0.137, 21.515], [10.696, 5.374, 23.409], [8.206, 3.629, 25.176], [1.113, 5.095, 20.253], [6.704, 3.576, 21.032], [7.138, -0.311, 16.979], [9.514, 6.536, 16.504], [9.579, 3.625, 23.701], [2.956, 3.626, 25.171], [0.522, 0.123, 25.22], [9.148, 5.398, 19.355], [2.92, 5.372, 23.213], [5.445, 9.991, 14.681], [8.17, 5.372, 23.215], [7.938, 5.319, 21.047], [8.179, 1.888, 23.215], [10.703, 8.873, 23.401], [9.112, 0.108, 21.323], [4.059, 5.599, 19.618], [1.67, 1.877, 24.793], [8.209, 7.126, 25.166], [1.617, 7.226, 21.336], [5.768, 7.132, 25.23], [5.388, 7.267, 19.949], [10.76, 0.467, 19.805], [6.605, 5.484, 19.363], [9.285, 3.681, 21.525], [4.332, 3.629, 23.7], [6.921, 1.88, 24.797], [5.449, 8.877, 23.408], [4.146, 8.085, 16.18], [1.575, 0.256, 21.576], [1.216, 2.382, 20.116], [9.393, 6.993, 21.585], [3.796, 3.699, 21.464], [4.143, 7.13, 21.646], [0.518, 7.126, 25.225], [5.166, 3.907, 19.634], [5.772, 0.129, 25.223], [9.584, 7.124, 23.697], [5.765, 3.629, 25.229], [8.167, 8.642, 21.02], [4.338, 0.131, 23.696], [2.957, 7.125, 25.168], [6.916, 5.378, 24.8], [5.453, 1.881, 23.408], [8.023, 2.009, 21.073], [5.446, 5.38, 23.414], [2.52, 9.018, 21.09], [2.927, 8.876, 23.212], [2.798, 5.589, 21.178], [10.656, 7.053, 19.832], [6.392, 9.154, 20.35], [1.669, 8.873, 24.793], [4.634, -0.14, 17.69], [8.179, 8.876, 23.213], [2.862, 1.786, 21.076], [0.515, 3.624, 25.227], [9.589, 0.125, 23.695], [6.919, 8.877, 24.795], [6.91, 1.098, 19.652], [2.396, 0.312, 19.135], [1.665, 5.373, 24.797], [6.861, 7.004, 21.38], [5.134, 0.05, 19.666], [2.48, 2.464, 17.388], [1.724, 4.339, 13.51], [4.168, 0.854, 12.796], [1.51, 7.478, 15.461], [3.665, 3.494, 16.291], [4.887, 3.795, 17.674], [7.243, 5.252, 16.183], [2.719, 5.103, 16.29], [4.372, 1.991, 19.667], [5.557, 3.26, 15.164], [6.852, 1.564, 13.463], [2.44, 3.1, 14.637], [4.559, 4.304, 10.608], [5.963, 8.852, 16.48], [3.949, 8.726, 19.662], [5.188, 1.294, 14.286], [9.492, 8.612, 14.203], [10.074, 0.318, 18.021], [1.202, 6.812, 18.132], [7.518, 2.689, 16.991], [9.208, 2.157, 19.482], [6.178, 7.703, 18.027], [0.914, 8.045, 13.514], [4.606, 9.091, 12.764], [0.477, 5.183, 14.624], [7.042, 7.79, 15.465], [0.819, 5.832, 16.598], [0.327, 4.22, 17.469], [3.575, 4.726, 13.022], [7.838, 6.397, 17.826], [0.693, 8.994, 19.985], [8.5, 6.743, 14.699], [4.035, 1.454, 15.832], [2.934, 0.594, 17.34], [8.222, 1.082, 17.86], [3.778, 1.045, 10.784]]}, "run_times": ["melt and quench of 2 cells with the learned potential PET-MAD, 64 runs (180 atoms): 2,666 to 7,675 s each on 4 vCPUs (AMD EPYC, Intel Xeon).", "r²SCAN relaxation, 128 runs (180 atoms): 144 to 955 s each on 16 vCPUs (AMD EPYC, Intel Xeon).", "HSE06 single point, 4 runs (180 atoms): 532 to 933 s each on 16 vCPUs (AMD EPYC)."]}